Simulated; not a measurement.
{"formula": "CaSc2Ru", "space_group": "P4/mmm", "property": "orbital make-up of the electronic states", "method": {"name": "r²SCAN, with Löwdin's projections of the states", "program": "our DFT code", "known_error": "In our tests on 61 crystals, our DFT code and VASP agreed within 0.05 eV on a centre and 1 point on a share nine times in ten, but another choice of orbitals often changes a share by 10 to 60% of itself, and typically moves a centre by 0.1 eV, or by 0.3 for an early metal's d and 0.7 for a metal's p."}, "notes": ["Our DFT code projects the states on free atoms' orbitals, made orthogonal by Löwdin's method, and our own script averages over energy, so counts and shares are approximate.", "A shell's centre is the mean energy of the middle 80% of its filled states, over all its element's atoms, and its marks are the means around their 10% and 90% points. Its count includes its share of the bonds, so a formally empty shell has one too.", "Energies are from the Fermi level, and states are counted down to −12 eV, or −17 for Sc 3d. A shell may have gaps between its marks, so its centre is a mean and needn't be a level. Weight in a distant band can pull a mark far out, and the centre too.", "Densities of states are of both spins, and are converged to about 5%, except beside narrow peaks and in dips. Those at the Fermi level are averaged over about 0.1 eV, so beside a steep edge they take in its tail.", "The rest of the states lies in shells that aren't named, such as most elements' outer s, or in no orbital, as between the atoms. Most metals' empty p shells aren't projected on, so their neighbours' counts and shares take in part of that weight.", "The empty d shell of Ca is projected on for the shares, and not for the counts.", "The d shells of Ca and Sc are wide enough to take in part of the neighbours' states, so their weight in the filled states and at the Fermi level can be too high."], "values": {"filled_shells": {"Sc 3d": {"electrons_per_atom": 1.8, "centre_eV": -1.71, "lower_mark_eV": -3.2, "upper_mark_eV": -0.3}, "Ru 4d": {"electrons_per_atom": 7.5, "centre_eV": -2.28, "lower_mark_eV": -3.3, "upper_mark_eV": -1.3}}, "states_at_the_fermi_level_per_eV_per_atom": 0.54, "mean_states_per_eV_per_atom_in_ranges_from_the_fermi_level": {"−1.5 to 0 eV": 0.74, "−0.3 to 0 eV": 0.75, "0 to 0.3 eV": 0.43, "0 to 1.5 eV": 1.15}, "shares_at_the_fermi_level_percent": {"Sc 3d": 34, "Ca 3d": 31, "Ru 4d": 8, "the rest": 28}, "states_at_the_fermi_level_per_eV_per_atom_of_its_element": {"Ca 3d": 0.67, "Sc 3d": 0.36, "Ru 4d": 0.16}}, "structure": {"cell": {"a": 3.265, "c": 9.037}, "sites": [["Ca", "1a", 0, 0, 0], ["Sc", "2h", 0.5, 0.5, 0.3331], ["Ru", "1b", 0, 0, 0.5]], "relaxed_in": "r²SCAN", "starting_structure": "a calculated one from the Alexandria database"}, "ground_state": {"method": "r²SCAN", "program": "our DFT code", "energy_above_hull_meV_per_atom": 84, "magnetic_order": "none"}, "notes_on_the_results": {"notes": ["Within 1.5 eV of the Fermi level the density of states, per eV and atom and averaged over about 0.1 eV, is highest (2.11) at +1.25 eV. Within 1.5 eV of the Fermi level it is lowest (0.34) at +0.10 eV."]}, "run_times": {"this_property": ["Our DFT code, r²SCAN single point with density of states, 2 runs (4 atoms, 484 k-points, 3,200-point k-mesh for the density of states): 13 s each on 4 vCPUs (AMD EPYC).", "Of these, the runs added for the analysis of the shells (methods run: r²SCAN) used 52 vCPU-seconds.", "Of these, the runs added for the analysis of the Fermi level (methods run: r²SCAN) used 52 vCPU-seconds.", "A calculation may also rest on runs that weren't added for it."]}}